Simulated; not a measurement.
{"formula": "K3LiSi4", "space_group": "Pnma", "property": "surface energy and band edges", "of": {"face": "(0 1 0)", "terminations": ["Li, with K at 0.52 Å beneath it as cut", "K, with Si at 0.72 Å beneath it as cut"]}, "method": {"name": "r²SCAN on a slab", "program": "dft"}, "notes": ["The slab's two sides differ, so its energy and stress are their means, and any pair of numbers is in the order of the terminations.", "The slab is bare and stoichiometric. A learned potential (PET-OMat) chose its cut.", "The remaining notes are on the crystal's structure and ground state.", "The gap in r²SCAN is typically 20 to 30% too narrow, by our tests."], "caution": "Some of these results are doubtful; see the notes after them.", "structure": {"cell": {"a": 7.636, "b": 9.715, "c": 12.281}, "sites": [["K", "4c", 0.1529, 0.25, 0.4006], ["K", "8d", 0.1559, 0.054, 0.6933], ["Li", "4a", 0, 0, 0], ["Si", "4c", 0.0124, 0.25, 0.916], ["Si", "4c", 0.1387, 0.25, 0.0982], ["Si", "8d", 0.2162, 0.6285, 0.4507]], "relaxed_in": "r²SCAN", "starting_structure": "a calculated one from the Materials Project", "slab": {"atoms": 96, "thickness_A": 29.1, "surface_cell": {"a": 7.64, "b": 12.28, "gamma": 90.0}}}, "values": {"mean_surface_energy_J_per_m2": null, "ionisation_energy_eV": null, "electron_affinity_eV": null}, "ground_state": {"method": "r²SCAN", "program": "dft", "energy_above_hull_meV_per_atom": 4, "magnetic_order": "none"}, "notes_on_the_results": {"notes": ["As cut, the slab has an electric field inside, from a polar cut or from charge that passes between its sides, and it wasn't relaxed. Another termination of this face needn't have one. Such a field tilts a slab's levels, and makes its energy depend on its thickness. So its figures are unreliable, and none is given as a value.", "The cut breaks 12.8 K–Si (3.50 to 3.76 Å) and 6.4 Li–Si (2.57 to 2.91 Å) bonds per nm², besides 8.5 K–K (3.95 to 4.16 Å) and 4.3 K–Li (3.58 to 3.80 Å) contacts, for the two new faces together."], "on_the_method": {"known_error": "None applies, since it gives no value."}}, "run_times": {"this_property": ["The learned potential PET-OMat, first guess at the structure, which DFT may not use (32 atoms): 13 s on 4 vCPUs (AMD EPYC).", "The learned potential PET-OMat, screening and relaxations of candidate slabs, 3 runs (at most 128 atoms): from 2.1 min (1 face) to 12 min (13 faces) on 16 vCPUs (AMD EPYC), summing to 16 min.", "r²SCAN relaxation in a fixed cell, 6 runs (cell with vacuum): from 20 s (32 atoms, 6 k-points, 5 steps) to 1.7 min (96 atoms, 6 k-points, 6 steps) on 16 vCPUs (AMD EPYC), summing to 5.6 min.", "r²SCAN single point, 5 runs (32 atoms): from 23 s (18 k-points) to 43 s (9 k-points, cell with vacuum) on 4 vCPUs (AMD EPYC), summing to 2.4 min.", "r²SCAN single point, 10 runs: from 13 s (64 atoms, 2 k-points, cell with vacuum) to 3.4 min (96 atoms, 40 k-points, cell with vacuum) on 16 vCPUs (AMD EPYC), summing to 8.7 min.", "r²SCAN single point with band energies, 3 runs (cell with vacuum): from 68 s (64 atoms, 9 k-points, bands at 14 k-points) to 2.1 min (96 atoms, 6 k-points, bands at 14 k-points) on 16 vCPUs (AMD EPYC), summing to 5.2 min.", "r²SCAN single point with band energies (32 atoms, 12 k-points, bands at 1 k-point): 23 s on 4 vCPUs (AMD EPYC).", "HSE06 single point with band energies (32 atoms, 12 k-points, bands at 4 k-points): 31 s on 32 vCPUs (AMD EPYC).", "HSE06 single point, 3 runs (cell with vacuum): from 30 s (32 atoms, 4 k-points) to 84 s (64 atoms, 2 k-points) on 16 vCPUs (AMD EPYC), summing to 2.7 min.", "Together these used 11 vCPU-hours.", "These runs were for 4 cuts of its faces together."]}}